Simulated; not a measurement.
{"formula": "CsSmGeSe4", "space_group": "P2_12_12_1", "property": "an insulator's quasiparticle gap, as photoemission measures it", "method": {"name": "G₀W₀, starting from the crystal as relaxed in r²SCAN+rVV10", "program": "dft", "settings": {"start": "HSE06"}, "as_run": ["G₀W₀ from HSE06, by the DFT code, on the structure that r²SCAN+rVV10 relaxed in the DFT code, with the screening's full dependence on frequency and without spin–orbit coupling or phonons."], "by_quantity": ["band gap, least direct gap: G₀W₀ from HSE06"], "in_general": "One step of many-body perturbation theory corrects a starting functional's band edges for screened exchange and correlation. Excitons, phonons and spin–orbit coupling, which usually lower absorption edges, are left out. Started from r²SCAN it averaged 0.1 eV above 24 simple solids' measured gaps, and started from HSE06 0.3, scattering by 0.2. From r²SCAN, shallow filled d levels left gaps too narrow, by 1.4 eV in CuCl and 0.5 in ZnO, probably partly because our basis is incomplete. The DFT code calculates the quasiparticle levels. Our own scripts extrapolate them in plane waves and k-points, interpolate the corrections onto the crystal's denser bands, and for heavy atoms may estimate spin–orbit coupling from its effect in r²SCAN.", "caveats": ["Our PAW files hold the 4f electrons of Sm in the core, as those of a trivalent ion, so its 4f moments and levels are left out unless a method treats that shell by name."]}, "notes": ["G₀W₀ from HSE06, by the DFT code, on the structure that r²SCAN+rVV10 relaxed in the DFT code, with the screening's full dependence on frequency and without spin–orbit coupling or phonons.", "The 4f electrons of Sm are held in the core, so this is the gap between the other bands, and any 4f level inside it is missed. There is no harder PAW file with that core, so every run has the usual one for Sm."], "caution": "Some of these results are doubtful; see the notes after them.", "values": {"band_gap_by_G₀W₀_from_HSE06_in_eV": 3.35, "least_direct_gap_by_G₀W₀_from_HSE06_in_eV": 3.43, "excess_of_the_least_direct_gap_over_the_band_gap_by_G₀W₀_from_HSE06_in_eV": 0.08}, "structure": {"cell": {"a": 6.713, "b": 7.075, "c": 18.255}, "sites": [["Cs", "4a", -0.0012, 0.0085, 0.0304], ["Sm", "4a", 0.2066, 0.5165, 0.7265], ["Ge", "4a", 0.2113, 0.0186, 0.336], ["Se", "4a", 0.0541, 0.7385, 0.8568], ["Se", "4a", 0.0636, 0.5154, 0.0867], ["Se", "4a", 0.0953, 0.2574, 0.8498], ["Se", "4a", 0.1037, 0.0812, 0.2161]], "relaxed_in": "r²SCAN+rVV10", "starting_structure": "a measured one from the Crystallography Open Database"}, "notes_on_the_results": {"notes": ["Band gap by G₀W₀: 3.35 eV, indirect, from Γ to the zone-boundary point k = (0.5, 0, 0). The least direct gap is 3.43 eV, at Γ. Here k is in the reciprocal axes of the conventional cell.", "In HSE06, G₀W₀'s two edge states lie 2.58 eV apart. With bare exact exchange in place of HSE06's exchange and correlation they would lie 8.2 eV apart, so screening takes back 4.8 eV. The quasiparticles' weights Z are 0.79 at the top and 0.81 at the bottom.", "Convergence: 9 k-points, with the screening and the empty bands cut off at 100 eV, give an unconverged 3.29 eV. Extrapolating the mesh, from 4 and 9 points, changes that by −0.04 eV. Extrapolating the basis, by runs with harder PAW files and cutoffs of up to 260 eV on a coarser mesh, from r²SCAN, and by a remainder that is fitted to higher cutoffs in small cells, changes it by +0.10 eV. An edge lies between the mesh's points, where the correction is interpolated. The numerical error is about ±0.07 eV, mostly from the basis."], "on_the_method": {"caveats": ["An edge lies between the mesh's points, where the correction is interpolated. The numerical error is about ±0.07 eV, mostly from the basis."], "uncertainty_of_the_calculation": {"band gap": "0.07 eV"}}}, "run_times": {"this_calculation": ["G₀W₀@HSE06 quasiparticle energies with their ground state (28 atoms, 4 k-points, 2,165 bands, 100 eV screening cutoff): 9.7 min on 16 vCPUs (Intel Xeon).", "G₀W₀@HSE06 quasiparticle energies with their ground state (28 atoms, 9 k-points, 2,165 bands, 100 eV screening cutoff): 5.1 min on 60 vCPUs (AMD EPYC).", "G₀W₀@r²SCAN quasiparticle energies with their ground state, 2 runs (28 atoms, 2 k-points): 30 s (2,165 bands, 100 eV screening cutoff) and 83 s (2,314 bands, 105 eV screening cutoff) on 16 vCPUs (AMD EPYC).", "G₀W₀@r²SCAN quasiparticle energies with their ground state, 2 runs (28 atoms, 2 k-points): 4.6 min (4,369 bands, 165 eV screening cutoff) and 18 min (8,450 bands, 260 eV screening cutoff) on 60 vCPUs (AMD EPYC).", "r²SCAN+rVV10 single point with band energies (28 atoms, 12 k-points, bands at 4 k-points): 22 s on 16 vCPUs (Intel Xeon).", "Together these used 31 vCPU-hours."]}}